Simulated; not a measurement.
{"formula": "SrAu3Sb", "space_group": "Cmcm", "property": "Mössbauer parameters", "of": {"nucleus": "197Au"}, "method": {"name": "r²SCAN+rVV10", "program": "dft", "known_error": "Those of linear gold(I) were 11 to 38% too small, and those of square-planar gold(III) up to 1.9 mm/s off, most of all where the measured one is near zero."}, "notes": ["Spin–orbit coupling is left out, which can move the gradients at and beside Au and Sb. In our tests it moved some heavy elements' by next to nothing, and Bi's in Bi₂Se₃ by over half.", "Where the asymmetry is near 1, the signs and Vzz's axis say little.", "The line was fitted to shifts from −1.47 to +2.45 mm/s, so one outside that range may be further off."], "structure": {"cell": {"a": 6.564, "b": 11.1, "c": 6.563}, "sites": [["Sr", "4c", 0, 0.2501, 0.25], ["Au", "4c", 0, 0.8399, 0.25], ["Au", "8e", 0.2111, 0, 0], ["Sb", "4c", 0, 0.606, 0.25]], "relaxed_in": "r²SCAN+rVV10", "starting_structure": "a calculated one from the Alexandria database"}, "values": {"sites": {"Au1": {"isomer_shift_mm_per_s": null, "quadrupole_splitting_mm_per_s": 2.52, "Vzz_1e21_V_per_m2": 21.1, "asymmetry": 0.89, "Vzz_axis": "along a"}, "Au2": {"isomer_shift_mm_per_s": null, "quadrupole_splitting_mm_per_s": -1.51, "Vzz_1e21_V_per_m2": -12.8, "asymmetry": 0.87, "Vzz_axis": "along a (towards a neighbouring Au)"}}}, "ground_state": {"method": "r²SCAN+rVV10", "program": "dft", "energy_above_hull_meV_per_atom": 78, "magnetic_order": "none"}, "notes_on_the_results": {"notes": ["The parameters are for atoms at rest. Velocities are for the γ ray of 77.3 keV. The splitting has the sign of eQVzz, for the ground level's tabulated quadrupole moment Q of +547 mb (Stone, IAEA, INDC(NDS)-0833, 2021). A site's number counts its element's sites in the structure's order.", "At Au1 the isomer shift comes out as +3.23 mm/s.", "At Au2 the isomer shift comes out as +2.17 mm/s.", "By Löwdin's projections in the DFT code, Au1's d orbitals hold 9.70 electrons, and dxy + dx²−y² − (dxz + dyz)/2 − dz² is −0.03, with z along the axis of Vzz; Au2's d orbitals hold 9.71 electrons, and dxy + dx²−y² − (dxz + dyz)/2 − dz² is +0.03, with z along the axis of Vzz. These counts move charge from anions to cations, so they compare only between sites with like neighbours, and to about 0.03 electron. A positive imbalance makes Vzz more positive, but uneven p orbitals, which aren't counted, often outweigh it.", "The isomer shift is against a source in Pt, from the density at the nucleus by a straight line that is fitted to the measured shifts of 12 sites. It misses those by nearly a fifth of their range, so the shift isn't given as a value."]}, "run_times": {"this_property": ["r²SCAN+rVV10 single point with electric field gradients (10 atoms, 1,680 k-points): 40 s on 16 vCPUs (Intel Xeon).", "r²SCAN+rVV10 single point with electric field gradients on a coarser k-mesh as a check (10 atoms, 768 k-points): 61 s on 4 vCPUs (Intel Xeon).", "r²SCAN+rVV10 single point (10 atoms, 384 k-points): 22 s on 16 vCPUs (AMD EPYC).", "Together these used 21 vCPU-minutes."]}}